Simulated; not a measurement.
{"formula": "PaBr2Cl", "space_group": "Imm2", "property": "relaxed structure and formation energy", "method": {"name": "r²SCAN+rVV10", "program": "dft", "known_error": "On compounds of Pa to Cm in our tests, with or without rVV10, it missed over 50 measured formation enthalpies by 0.07 to 0.08 eV per atom and 147 volumes by 2.2% on average. Its competing phases and elements may have used any of our builds. Put on one zero, their energies agreed within 0.13 meV per atom in nine of ten, but about one magnetic run in fifty ended in another state."}, "notes": ["The values with spin–orbit coupling rest on a further run, with no atom moved and the spins started along c. All the others leave it out. With Pa to Cm we haven't tested the coupling's effect on the formation energy against measurement, and it can differ much between functionals and between programs.", "The hull is built from a list of measured and predicted phases of these elements, in the same method. Most of those were relaxed by a learned potential and then loosely by DFT, which in a few left the potential's cell as it was.", "In our tests the cohesive energies of Th to Cm missed by up to 1 eV per atom.", "Our list of phases has no other structure of this formula, so none was compared.", "Few compounds of Pa have been made, so a missing competing phase is likelier than usual.", "A partly filled 5f shell has several states in r²SCAN, and a calculation can end in one that is up to 0.1 eV per atom above the lowest, with another gap and another ranking of the magnetic orders.", "The moments on protactinium are the spins alone, without the orbital moment, which opposes the spin and is usually as large or larger. The real moments on protactinium, and their order, may be quite different, or they may vanish.", "Protactinium has no stable isotope, so this crystal is radioactive.", "Its gap is called direct or indirect in the zone of the magnetic cell, which is twice as large as the crystal's primitive cell and folds its bands. r²SCAN puts the filled 5f levels of protactinium too high and the empty ones too low, so the real gap may be much wider than r²SCAN's, as it was by 1.5 to 2 eV in our tests of three dioxides.", "With spin–orbit coupling a gap in r²SCAN+rVV10 is usually too narrow, so it needn't be nearer the real one than the gap without.", "r²SCAN+rVV10 can choose the wrong magnetic order, or give one to a crystal that really has none."], "values": {"formation_energy_eV_per_atom": -1.775, "energy_above_hull_meV_per_atom": 47, "cohesive_energy_eV_per_atom": 4.56, "band_gap_eV": 0.7, "gap_is_direct": true, "least_direct_gap_eV": 0.7, "density_g_per_cm3": 5.89, "volume_Å3_per_atom": 30.07, "magnetic_order": "antiferromagnetic", "kind_of_order_is_decided_in_this_method": true, "net_moment_μB_per_formula_unit": 0.0, "formation_energy_with_spin_orbit_eV_per_atom": -1.751, "band_gap_with_spin_orbit_eV": 0.5, "dimensions_of_bonding": 3, "is_polar": true, "nearest_neighbours_Å": {"Pa–Cl": 2.75, "Pa–Br": 2.92}, "neighbours": {"Pa": "2 Cl at 2.75 Å and 6 Br (4 at 2.92 and 2 at 3.70 Å)", "Br": "3 Pa (2 at 2.92 and 1 at 3.70 Å, the nearest two 79° apart)", "Cl": "2 Pa at 2.75 Å (85° apart)"}, "shortest_distances_of_other_pairs_Å": {"Pa–Pa": 3.73}, "lowest_mixture_of_other_formulas": [{"formula": "PaBr3", "space_group": "Cmcm", "share_of_atoms": 0.667, "formation_energy_eV_per_atom": -1.637, "structure_is_by_analogy": true}, {"formula": "PaCl3", "space_group": "P6_3/m", "share_of_atoms": 0.333, "formation_energy_eV_per_atom": -2.192, "structure_is_by_analogy": true}], "energy_above_that_mixture_meV_per_atom": 47}, "structure": {"cell": {"a": 3.728, "b": 10.028, "c": 6.434}, "sites": [["Pa", "2a", 0, 0, 0], ["Br", "4d", 0, 0.3122, 0.3076], ["Cl", "2b", 0, 0.5, 0.8147]], "relaxed_in": "r²SCAN+rVV10", "before_relaxation": {"source": "a calculated one from the Alexandria database", "space_group": "Imm2", "cell": {"a": 3.701, "b": 11.166, "c": 7.111}, "sites": [["Pa", "2a", 0, 0, 0], ["Br", "4d", 0, 0.3286, 0.3336], ["Cl", "2b", 0, 0.5, 0.7878]]}}, "notes_on_the_results": {"notes": ["DFT reaches this structure both by itself and after a learned potential has taken the relaxation's first steps. No distortion of lower symmetry was looked for, except any that an order of spins or orbitals brings, so the crystal may be unstable against one.", "Through its 6 Br and 2 Cl, Pa shares faces with 2 Pa, and corners with 8 Pa.", "The crystal's strongest bonds, judged by their lengths, formed chains before its relaxation, and now form a three-dimensional network. A bond that joins them, Pa–Br, has shortened from 4.37 to 3.70 Å.", "The formation energy is relative to tetragonal Pa, solid Br₂ and Cl₂ molecules.", "Spin–orbit coupling changes the gap by at most a third, and on average narrows the direct gaps by under a third of the least one, so the bands are taken not to be inverted by it."]}, "run_times": {"relaxation_and_ground_state": ["The learned potential PET-MAD, first guess at the structure, which DFT may not use (4 atoms): 13 s on 4 vCPUs (Intel Xeon).", "r²SCAN+rVV10 single point, 16 runs: from 9 s (4 atoms, 192 k-points, light settings) to 35 s (8 atoms, 96 k-points, spin-polarised, light settings) on 4 vCPUs (Intel Xeon), summing to 4.8 min.", "r²SCAN+rVV10 single point, 9 runs (spin-polarised, light settings): from 9 s (8 atoms, 80 k-points) to 78 s (16 atoms, 60 k-points) on 16 vCPUs (Intel Xeon), summing to 3.8 min.", "r²SCAN+rVV10 relaxation, 4 runs (spin-polarised): from 22 s (4 atoms, 320 k-points, 7 steps) to 84 s (8 atoms, 864 k-points, 6 steps) on 16 vCPUs (Intel Xeon), summing to 3.2 min.", "r²SCAN+rVV10 relaxation, 2 runs (4 atoms, spin-polarised): 19 s (135 k-points, 2 steps) and 23 s (72 k-points, 6 steps) on 4 vCPUs (Intel Xeon).", "r²SCAN+rVV10 single point with band energies, 3 runs (8 atoms, 864 k-points, spin-polarised): from 29 s (bands at 8 k-points) to 37 s (bands at 126 k-points) on 16 vCPUs (Intel Xeon), summing to 1.7 min.", "r²SCAN+rVV10 single point with band energies (8 atoms, 48 k-points, bands at 12 k-points, spin-polarised): 27 s on 4 vCPUs (Intel Xeon).", "r²SCAN+rVV10+SOC single point with band energies, 2 runs (8 atoms, 48 k-points): 9 s (bands at 12 k-points) and 49 s (with a search for the band edges over many further k-points) on 16 vCPUs (Intel Xeon).", "Together these used 3.0 vCPU-hours."]}}